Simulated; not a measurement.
{"property": "core-level binding energies and their shifts (XPS)", "surface": "Ru(0001), with a quarter layer of O in hcp hollows (2×2)", "species": "TaF5 (tantalum pentafluoride), adsorbed whole. Its Ta is bonded to 1 O of the surface; 1 of its F is bonded to 1 Ru of the surface.", "structure_from": "r²SCAN+rVV10 in our DFT code relaxed it, after a search with a learned potential. It's the lowest structure found in which the adsorbate stays whole, and its reactions, which may lead lower, weren't searched for. In that functional it lies at -1.67 eV from the clean slab and the free adsorbate.", "series": ["Core levels after adsorption of compounds of Ta on Ru(0001), with a quarter layer of O in hcp hollows (2×2), changing the ligands", "Core levels after adsorption of TaF5 on the metals, nitrides and oxides that meet in selective deposition, changing the surface", "Core levels after adsorption of TaF5 on Ru(0001), changing how the surface is ended"], "slab": "The slab was cut from the bulk crystal, with 4 atomic layers. The lowest 2 are held at the bulk's places. Here its cell has 64 Ru, 4 O, Ta and 5 F in all, on 1.01 nm², which makes 0.99 of the added species per nm².", "definition": "A binding energy is the energy that takes one electron out of that atom's core shell, with the other electrons relaxed and the nuclei held, as in the main line of an X-ray photoelectron spectrum (XPS). It counts from the Fermi level. For a shift from a gas, the clean face's work function is added. A shift is this line less the other, so that a positive one is a higher binding energy. Its initial-state part is the change in the depth of the shell's Kohn–Sham level without a hole, and its final-state part is the rest, which is negative where the hole is better screened. Satellites, multiplets and vibrations are left out.", "method": "Plane-wave PAW DFT in VASP 6.6.1, in r²SCAN, RPBE and PBEsol, all on that one structure, with a cutoff of 450 eV, real-space projectors, Gaussian smearing of 0.15 eV, a shifted 3×3 mesh, and the Coulomb kernel cut off across the vacuum. The PAW files are Ru, O, Ta_pv and F. Each energy is the difference of two self-consistent total energies, with and without the hole (ΔSCF). The hole is spherical and has no spin, and the rest of the core is frozen. The runs have no spin. The electron goes to the Fermi level. Our own classical correction, for a charge and its mirror image with the calculated dipole, takes out the repulsion of the hole's periodic images. Charges are Bader's, from critic2, and count the hole's own. They're only a rough guide to a shift, since a hole makes its atom's basin swell, and the border between two atoms of one element moves easily. So a species' gain of Bader electrons overstates what the hole draws from the slab, most of all where its atom is bonded to the surface. A bond here is a distance within about 0.4 Å of the sum of two covalent radii.", "scale": "The calculation gives only differences, so each functional is made to match one measured line of each element, which no shift depends on: Ta 4f7/2 at 21.6 eV from the Fermi level in tantalum (as given by the X-Ray Data Booklet); F 1s at 694.31 eV in HF gas (as given by Beach, 1985); Ru 3d5/2 at 280 eV from the Fermi level in ruthenium (as given by the X-Ray Data Booklet); O 1s at 539.9 eV in H2O gas (as given by Ozaki et al., 2016).", "known_errors": "Our lab check was on faces of metals, clean and with atoms or small molecules. r²SCAN missed 19 measured shifts of the substrate's own top atoms by 0.07 eV on average, or 20% of their mean size (RPBE by 0.06 eV and PBEsol by 0.06 eV), and by 0.1 at most, and had the right sign in 15 of the 15 of 0.2 eV or more. It missed 34 binding energies by 0.20 eV on average, or 0.05% (RPBE by 0.26 eV and PBEsol by 0.27 eV), and by 0.7 at most. In a change of those from one species or surface to another it missed by 0.29 eV, or 23% of the changes' mean size. That met our own marks. It had no case like this one, with such a species on this sort of substrate, so these values' errors may be larger. A transition metal's own line in a compound is less sure: r²SCAN missed 6 measured shifts of Ti, Cr, Fe and Co between gases by 0.45 eV on average, or 18% (HSE06 by 0.30 eV). The scale of Ta is set in a metallic crystal, and carries over to other materials less well. On such scales r²SCAN's binding energies of gases were off from measurements by -0.1 to +0.1 eV for Sn, -1.2 to -0.3 eV for Ti, -1.1 to -0.3 eV for Cr, +0.3 to +0.4 eV for Fe and +0.2 to +0.9 eV for Co (at most 0.3%), and no other element was tested. A distance between such a line and another element's has that error too, and shifts between like compounds should be surer. On the molecules by which we chose the PAW files, r²SCAN's shifts differed on average from those of all-electron PySCF, whose whole core relaxes, by 0.19 eV for Ta (6%; 3 molecules; 0.07 eV in the final-state part alone), 0.03 eV for F (3%; 8 molecules; 0.01 eV in the final-state part alone), 0.34 eV for Ru (5%; 3 molecules; 0.07 eV in the final-state part alone) and 0.03 eV for O (2%; 8 molecules; 0.05 eV in the final-state part alone). In tests on Al, Cu or Ru, a line moved by 0.02 eV on average and 0.07 at most with the holes twice as far apart, at the same coverage (6 holes, in PBEsol); by 0.01 eV on average and 0.02 at most with a finer k-mesh (6 holes, in PBEsol); by 0.04 eV on average and 0.14 at most with a cutoff of 600 eV and exact projectors (6 holes, in r²SCAN). At the top of a tall species the holes' distance moved one by 0.11 eV. No thicker slab of a metal was tested. No shift of a surface species from a free molecule was checked against measurements, and such a one also has the error of the face's vacuum level. The lines are for this coverage, and include the field of the species in the other cells. In three PBEsol tests outside metals, a quarter of the coverage moved a line by 0.14 to 0.37 eV, or 14 to 27% of the species' change to the vacuum level. A line also depends on its structure: bonds 0.02 Å shorter moved one molecule's Hf 4f by 0.22 eV.", "substrate": {"about": "Its own lines are of a hole in a supercell of 96 atoms of the bulk crystal, at the slab's calculated lattice. The scales' crystals have lattices of their own, so even a pure metal's line can differ a little from the one that sets its scale.", "binding_energy_eV": {"Ru 3d5/2": {"r²SCAN": 279.99, "RPBE": 280.0, "PBEsol": 279.99}}, "clean_face's_work_function_eV": {"r²SCAN": 5.21, "RPBE": 5.02, "PBEsol": 5.3}, "work_function_with_the_species_in_r²SCAN_eV": 5.89}, "lines": [{"line": "Ta 4f7/2", "atom": "Ta1", "which_is": "Ta in TaF5, bonded to 5 F, and to O of the surface", "atoms_like_it_with_itself": 1, "bond_lengths_ang": {"F": [1.85, 1.85, 1.89, 1.89, 2.01], "surface O": [2.09]}, "height_over_the_clean_face's_outermost_heavy_atom_ang": 2.0, "binding_energy_eV": {"r²SCAN": 26.6, "RPBE": 26.19, "PBEsol": 26.03}, "shifts": [{"from": "free TaF5's Ta bonded to 5 F", "eV": {"r²SCAN": -4.17, "RPBE": -4.12, "PBEsol": -4.0}, "initial-state_part_in_r²SCAN_eV": -0.64, "final-state_part_in_r²SCAN_eV": -3.53}], "in_r²SCAN": {"bader_charge_without_and_with_the_hole_e": [3.13, 2.88], "species'_gain_of_bader_electrons_with_the_hole": 0.93, "correction_for_the_hole's_images_already_included_eV": 0.0}}, {"line": "F 1s", "atom": "F2", "which_is": "F in TaF5, bonded to Ta, and to Ru of the surface", "atoms_like_it_with_itself": 1, "bond_lengths_ang": {"Ta": [2.01], "surface Ru": [2.22]}, "height_over_the_clean_face's_outermost_heavy_atom_ang": 1.0, "binding_energy_eV": {"r²SCAN": 684.57, "RPBE": 684.45, "PBEsol": 684.51}, "shifts": [{"from": "free TaF5's F bonded to Ta (the mean of 5 such atoms, at 693.10 eV in r²SCAN, which lie from 692.56 to 693.46)", "eV": {"r²SCAN": -3.32, "RPBE": -3.4, "PBEsol": -3.26}, "initial-state_part_in_r²SCAN_eV": -0.64, "final-state_part_in_r²SCAN_eV": -2.68}], "in_r²SCAN": {"bader_charge_without_and_with_the_hole_e": [-0.71, -0.03], "species'_gain_of_bader_electrons_with_the_hole": 0.36, "correction_for_the_hole's_images_already_included_eV": -0.04}}, {"line": "F 1s", "atom": "F3", "which_is": "F in TaF5, bonded to Ta", "atoms_like_it_with_itself": 4, "bond_lengths_ang": {"Ta": [1.89]}, "height_over_the_clean_face's_outermost_heavy_atom_ang": 1.8, "binding_energy_eV": {"r²SCAN": 684.55, "RPBE": 684.48, "PBEsol": 684.47}, "shifts": [{"from": "free TaF5's F bonded to Ta (the mean of 5 such atoms, at 693.10 eV in r²SCAN, which lie from 692.56 to 693.46)", "eV": {"r²SCAN": -3.33, "RPBE": -3.37, "PBEsol": -3.31}, "initial-state_part_in_r²SCAN_eV": -0.99, "final-state_part_in_r²SCAN_eV": -2.34}], "in_r²SCAN": {"bader_charge_without_and_with_the_hole_e": [-0.67, 0.01], "species'_gain_of_bader_electrons_with_the_hole": 0.42, "range_of_the_like_atoms'_initial-state_shifts_from_this_one_eV": [0.0, 0.35], "correction_for_the_hole's_images_already_included_eV": -0.07}}, {"line": "Ru 3d5/2", "atom": "Ru4", "which_is": "surface Ru bonded to 9 Ru, and to F of the species", "atoms_like_it_with_itself": 1, "bond_lengths_ang": {"Ru": "2.57 to 2.73", "species F": [2.22]}, "height_over_the_clean_face's_outermost_heavy_atom_ang": -1.2, "binding_energy_eV": {"r²SCAN": 279.69, "RPBE": 279.71, "PBEsol": 279.74}, "shifts": [{"from": "the substrate's own line", "eV": {"r²SCAN": -0.3, "RPBE": -0.29, "PBEsol": -0.25}, "initial-state_part_in_r²SCAN_eV": -0.26, "final-state_part_in_r²SCAN_eV": -0.04}], "in_r²SCAN": {"bader_charge_without_and_with_the_hole_e": [0.17, -0.13], "correction_for_the_hole's_images_already_included_eV": 0.0}}, {"line": "O 1s", "atom": "O5", "which_is": "surface O bonded to 3 Ru, and to Ta of the species", "atoms_like_it_with_itself": 1, "bond_lengths_ang": {"Ru": [2.09, 2.09, 2.13], "species Ta": [2.09]}, "height_over_the_clean_face's_outermost_heavy_atom_ang": 0.1, "binding_energy_eV": {"r²SCAN": 530.62, "RPBE": 530.64, "PBEsol": 530.88}, "in_r²SCAN": {"bader_charge_without_and_with_the_hole_e": [-1.09, -0.75], "correction_for_the_hole's_images_already_included_eV": -0.01}}], "agreement_of_the_functionals": {"shifts_whose_sign_they_agree_on": 4, "shifts_whose_sign_they_disagree_on": 0, "their_mean_span": "0.11 eV, or 4% of the shifts' mean size"}, "clean_face's_top_atoms'_binding_energies_in_r²SCAN_eV": ["O bonded to 3 Ru, 0.0 Å deep: 530.12", "Ru bonded to O and 9 Ru, 1.1 Å deep: 280.10", "Ru bonded to 9 Ru, 1.2 Å deep: 279.49", "Ru bonded to 12 Ru, 3.2 Å deep: 280.20"], "structure": {"about": "In Å, with z along the outward normal. The atoms with lines are numbered, and the rest of the species and the slab's nearest atoms follow.", "cell_ang": [[10.788, 0.0, 0.0], [-5.394, 9.343, 0.0], [0.0, 0.0, 22.0]], "atoms": ["Ta1 0.00 0.00 0.00", "F2 -0.01 -1.71 -1.06", "F3 -1.88 -0.01 -0.22", "Ru4 -0.01 -2.09 -3.24", "O5 0.00 0.90 -1.89", "F 0.00 -0.96 1.58", "F 0.01 1.69 0.77", "F 1.88 -0.03 -0.23", "Ru -1.45 0.18 -3.21", "Ru 1.45 0.17 -3.21", "Ru -0.01 2.62 -3.16", "Ru -1.38 -1.34 -5.28", "Ru 1.37 -1.34 -5.27", "Ru 0.00 -3.70 -5.25", "Ru -2.72 -2.04 -3.18", "Ru 2.70 -2.03 -3.18", "Ru -1.27 -4.51 -3.17", "Ru 1.27 -4.51 -3.17", "O -2.70 -3.68 -2.06", "O 2.71 -3.68 -2.06", "Ru 0.00 0.99 -5.30", "Ru 2.68 2.54 -3.27", "Ru -2.70 2.54 -3.27"]}, "run_times": ["the ground state of a slab in VASP, in PBEsol and then RPBE and then r²SCAN (74 atoms): 1,857 s on 16 vCPUs (AMD EPYC).", "a core hole of a slab in VASP, in PBEsol and then RPBE and then r²SCAN, 5 runs (74 atoms): 1,805 to 3,273 s each on 16 vCPUs (AMD EPYC)."]}